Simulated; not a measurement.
{"formula": "ZrP2S7", "space_group": "Fddd", "property": "refractive index and optical absorption", "method": {"name": "r²SCAN+rVV10 by independent particles, moved to HSE06's gap, without excitons, local fields, phonons or spin–orbit coupling", "program": "dft", "known_error": "In our tests on 54 crystals with direct gaps over 1.2 eV, it missed the refractive index measured below the gap by 3% on average, while Abbe numbers were about a quarter too high, and absorption near the edge was often only half the measured."}, "notes": ["The onsets share the error of HSE06's gap. In our tests on 150 semiconductors to which it gave 1 to 4 eV, HSE06 missed the measured gap by 0.3 eV on average, and was up to about 1 eV too narrow in ionic ones.", "The remaining notes are on the crystal's structure and ground state.", "The gap in r²SCAN+rVV10 is typically 20 to 30% too narrow, by our tests."], "values": {"refractive_index_at_long_wavelengths": 2.42, "electronic_permittivity": 5.85, "refractive_index_at_589_nm": 2.58, "refractive_index_at_589_nm_by_polarisation": {"along a": 2.46, "along b": 2.58, "along c": 2.7}, "birefringence_at_long_wavelengths": 0.185, "birefringence_at_589_nm": 0.232, "abbe_number": null, "onset_of_direct_absorption_at_1_per_μm_eV": 2.62, "onset_above_band_gap_eV": 0.11, "onset_of_direct_absorption_at_10_per_μm_eV": 3.58, "direct_absorption_at_589_nm_per_μm": 0, "efficiency_of_an_ideal_solar_cell_0.5_μm_thick_by_direct_absorption_percent": 10.2}, "structure": {"origin_choice": 2, "cell": {"a": 8.622, "b": 14.912, "c": 29.794}, "sites": [["Zr", "16g", 0.125, 0.125, 0.0152], ["P", "32h", 0.1294, 0.317, 0.182], ["S", "16f", 0.125, 0.4011, 0.125], ["S", "32h", 0.0318, 0.2836, 0.4242], ["S", "32h", 0.0751, 0.0039, 0.9474], ["S", "32h", 0.0889, 0.3441, 0.732]], "relaxed_in": "r²SCAN+rVV10", "starting_structure": "a calculated one from the Materials Project"}, "ground_state": {"method": "r²SCAN+rVV10", "program": "dft", "energy_above_hull_meV_per_atom": 0, "magnetic_order": "none"}, "notes_on_the_results": {"notes": ["Every transition is moved up by 0.67 eV, which makes the least direct gap 2.54 eV, as in HSE06. The band gap in HSE06 is 2.51 eV, and without phonons nothing is absorbed between the two.", "The transition across r²SCAN+rVV10's least direct gap, at Γ, is weak: its Kane energy 2|p|²/m is 0.11 eV, as a mean over polarisations (0.33 along a, 0.00 along b and 0.00 along c). The first transition at that point whose mean Kane energy is 1 eV or more lies 1.41 eV higher.", "The polarisations' onsets lie close together: their spread, from where one reaches 1 per μm to where all do, is 0.08 eV.", "Up to 10 eV, the mean ε₂, smoothed, has a peak of 7.8 at 5.9 eV.", "The mean index rises by 0.1981 from 656 to 486 nm, for an Abbe number of 8.0, which doesn't count, since the crystal absorbs at or near those wavelengths.", "Sunlight (AM1.5G) offers 6.1 mA/cm² above the band gap of 2.51 eV, of which a film 500 nm thick on a mirror, with no reflection at its front, absorbs 5.0. With only the radiative loss of a perfect absorber with that gap, a film's efficiency would be 10.2%."]}, "run_times": {"this_property": ["HSE06 single point with band energies (40 atoms, 9 k-points, bands at 3 k-points): 41 s on 32 vCPUs (AMD EPYC).", "r²SCAN+rVV10 single point with independent-particle optics, 2 runs (40 atoms, 20 k-points): 50 s (1 k-point for the optics, 88 empty bands) and 16 min (195 empty bands) on 16 vCPUs (AMD EPYC).", "Together these used 4.8 vCPU-hours."]}}